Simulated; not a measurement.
{"formula": "BaMgCu2", "space_group": "P6_3/mmc", "property": "Bader charges", "method": {"name": "r²SCAN, with Bader's analysis of the density", "program": "our DFT code", "known_error": "In our tests on over 100 crystals, our DFT code's and VASP's mean charges of an element differed by 0.01 e in the median, and by about 0.3 e at most, in perchlorates, where our DFT code's match a calculation with all the electrons."}, "notes": ["A Bader charge is not an oxidation state: in a salt it's usually smaller, and in an alloy it also counts how the atoms share the space.", "Our own script averages the atoms' charges, and gives any maximum of the density on a bond between two like atoms of a non-metal or metalloid to those atoms.", "Electrons between the atoms, as in an electride, count as an atom's unless the density has a maximum there."], "structure": {"cell": {"a": 4.54, "c": 11.163}, "sites": [["Ba", "2c", "1/3", "2/3", 0.25], ["Mg", "2a", 0, 0, 0], ["Cu", "4f", "1/3", "2/3", 0.5299]], "relaxed_in": "r²SCAN", "starting_structure": "a calculated one from the Alexandria database"}, "values": {"mean_charges_e": {"Ba": 1.11, "Mg": 1.32, "Cu": -1.21}, "mean_basin_volumes_Å3": {"Ba": 32.5, "Mg": 10.4, "Cu": 28.4}}, "ground_state": {"method": "r²SCAN", "program": "our DFT code", "energy_above_hull_meV_per_atom": 61, "magnetic_order": "none"}, "run_times": {"this_property": ["Our DFT code, r²SCAN single point with Bader charges (8 atoms, 605 k-points): 17 s on 4 vCPUs (AMD EPYC)."]}}